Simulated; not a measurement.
{"formula": "BaGeO3", "space_group": "P2_12_12_1", "property": "point defect", "of": {"defect": "La on Ba's site"}, "method": {"name": "r²SCAN supercell at one k-point, searched from several starting structures in PBEsol, relaxed in VASP, given its energies by single points in our DFT code, corrected for its size, and set against HSE06's band edges", "program": "VASP 6.6.1 for the supercells' structures, with our DFT code for their energies, our DFT code for the band edges and the permittivity, and pydefect 0.10.1 for the correction", "known_error": "Twenty donors' levels were 0.15 eV from measured ones on average, but the seven deeper than 0.1 eV were 0.4 off and the worst 1.4; formation energies were 0.5 eV off for Schottky and Frenkel pairs, nearly all in halides, and a like calculation of neutral oxygen vacancies was 0.8 eV off. All those tests but the oxygen vacancies' had VASP's energies for the supercells, and not our DFT code's. The cells weren't relaxed again in our DFT code, which would usually change the energies only slightly."}, "notes": ["Charges from +1 to −1 were calculated, in a supercell of 80 atoms whose images lie 10.9 Å apart. There, at one mean-value k-point, away from Γ, VASP relaxed nine defect structures with PBEsol, and then, with r²SCAN, the best at each charge that the defect held. A relaxation stops, often at its first step in the second functional, once it is predicted to gain under 4 meV more in the first or 8 meV in the second, and that gain is counted. One that runs out of steps may have up to 50 meV left. The size correction (after Kumagai and Oba) uses a static permittivity of 10.2 to 11.7 by axis.", "The remaining notes are on the crystal's structure and ground state.", "A real form can lie above another if it is made at high pressure or temperature. DFT can also misrank two forms, as r²SCAN puts rutile above anatase, and hcp Co above bcc.", "The gap in r²SCAN is typically 20 to 30% too narrow, by our tests."], "caution": "Some of these results are doubtful; see the notes after them.", "values": {"host_band_gap_eV": 5.49, "stable_charges": null, "transition_levels": [{"charges": "+1/0", "above_valence_band_eV": null, "below_conduction_band_eV": null}, {"charges": "0/-1", "above_valence_band_eV": null, "below_conduction_band_eV": null}], "formation_energy_with_fermi_level_at_valence_band_top_eV": {"+1": -2.81, "0": null, "-1": 6.18}, "formation_energy_with_fermi_level_in_mid_gap_eV": -0.07, "growth_for_these_energies": {"favours_the_defect": "most", "chemical_potentials_from_elements_at_0_K_eV": {"La": -5.42, "Ba": -3.66}, "in_equilibrium_with": ["elemental Ge", "solid Ba₂GeO₄ from the Materials Project", "solid Ba₂La₂Ge₄O₁₃ (structure by analogy)"]}, "unpaired_electrons": {"+1": 0, "0": 1, "-1": 0}}, "structure": {"cell": {"a": 4.625, "b": 5.735, "c": 12.875}, "sites": [["Ba", "4a", 0.2237, 0.1828, 0.3606], ["Ge", "4a", 0.1742, 0.8074, 0.5762], ["O", "4a", 0.2099, 0.2865, 0.9492], ["O", "4a", 0.2368, 0.1026, 0.5884], ["O", "4a", 0.2443, 0.6156, 0.6757]], "relaxed_in": "r²SCAN", "starting_structure": "a calculated one from the Materials Project"}, "ground_state": {"method": "r²SCAN", "program": "our DFT code", "energy_above_hull_meV_per_atom": 15, "magnetic_order": "none"}, "notes_on_the_results": {"notes": ["Aligned by the mean electrostatic potential, HSE06's valence-band top lies 0.80 eV below r²SCAN's, and its conduction-band bottom 0.34 eV above r²SCAN's, whose gap is 4.35 eV with the supercell's settings. Unless it is said below, a deep level stays put while those edges move, so its depth changes by that edge's shift.", "The formation energies and levels are from single points in our DFT code with r²SCAN, at the same k-point, on the structures that VASP relaxed: the perfect cell's and the defect's at charges of +1, 0 and −1, and also as the trapped electron distorts it. The elements' energies are our DFT code's too, as the chemical potentials are. The structures, the spins, the orbitals that decide which states count and the relaxation that follows a capture are VASP's. So are r²SCAN's own gap and band edges above.", "The charges' crossing (+1/−1) lies 4.49 eV above the valence-band top.", "At a charge of +1, it has 7 O at 2.38 to 2.83 Å, where Ba had 7 O at 2.65 to 2.99 Å. At a charge of −1, it has 7 O at 2.07 to 2.97 Å, where Ba had 7 O at 2.65 to 2.99 Å, and one O atom has moved 1.3 Å towards the defect's site. At a charge of 0 the defect has the localised electron. 33% of its orbital is on one Ge, with 49% in all on two O nearby. The Ge's 4 bonds to O, of 1.73 to 1.82 Å, lengthen by between 0.07 and 0.19 Å. The Ge moves 0.30 Å relative to those neighbours.", "The following capture's numbers are only for information, and aren't settled, since the energy of one of its two charges isn't. At a charge of 0 the defect can capture a hole from the valence-band top, which frees 4.45 eV. The atoms then move, by 5.1 amu^½ Å in mass-weighted distance, and give 2.20 eV to phonons, so the emission peaks at 2.25 eV. Of that relaxation, 0.35 eV is the correction for the cell's size, mostly for the ions' polarisation beyond it. The motion and its forces are only those within the cell. By the forces that set off that motion, the phonons' mean energy is 50 meV, and so the Huang–Rhys factor is 44. That makes the band 0.78 eV wide at half its height in the cold, and 0.90 eV at 300 K. The two states' parabolas cross 0.57 eV up, which is the classical barrier to capture without light. Any error in HSE06's gap passes into these energies.", "Where La has a partly filled d or f shell, its levels are less sure, since r²SCAN misplaces such a shell. At a charge of −1 the extra electrons spread widely from each of the search's usual starting structures that settled in PBEsol, whose conduction band lies too low. So four distorted starting structures were relaxed again at a k-point where that band lies 0.68 eV higher. The lowest structure that kept those electrons localised was relaxed in r²SCAN at the usual k-point, and kept them there too.", "At a charge of 0 the electron is loosely trapped. In our tests such ones came out up to 1.1 eV deeper than in HSE06, so that charge's energy and levels aren't settled.", "These numbers aren't settled, and are only for information. The charges that came out stable are +1, 0 and −1. With the Fermi level at the valence-band top, the formation energy came out at 1.64 eV at a charge of 0. A localised carrier's energy is from an orbital of the distorted cell without it, and moves with its band edge from r²SCAN to HSE06. Counted from the valence-band top, the runs put the level (+1/0) at 4.45 eV and the level (0/−1) at 4.54 eV.", "O₂ is taken as no richer than at 1000 K and 1 bar, and all else is at 0 K. With the Fermi level less than 2.81 eV above the valence-band top its energy is below zero, so it would form until it had pushed the Fermi level back.", "Only the nearest neighbours are listed, so longer bonds may be left out. HSE06 often makes so wide a gap too narrow, by a few tenths of an eV or, in the widest, by over 2 eV, so levels may lie further from one edge or both than is given, and one just inside the true gap may be missed. The edges' error also passes into the formation energies of charged states, and of those with a shallow or localised carrier.", "The remaining notes are on the crystal's structure and ground state.", "The crystal lies 15 meV per atom above another structure of this formula, one from OQMD in space group C2/c."]}, "run_times": {"this_property": ["Our DFT code, r²SCAN single point, 6 runs: from 19 s (20 atoms, 24 k-points) to 1.9 min (80 atoms, 1 k-point, spin-polarised) on 4 vCPUs (Intel Xeon), summing to 6.0 min.", "Our DFT code, HSE06 single point with band energies (20 atoms, 18 k-points, bands at 2 k-points): 2.7 min on 16 vCPUs (Intel Xeon).", "Our DFT code, r²SCAN single point with band energies, 2 runs (20 atoms, 64 k-points): 25 s (bands at 4 k-points) and 40 s (bands at 14 k-points) on 4 vCPUs (Intel Xeon).", "Our DFT code, r²SCAN DFPT Γ-point phonons, permittivity and Born charges with their ground state (20 atoms, 24 k-points, further k-points of its own for the field's response): 7.3 min on 4 vCPUs (Intel Xeon Platinum 8259CL).", "pydefect, finite-size charge corrections, 18 runs: 2 to 4 s each on 4 vCPUs (AMD EPYC), summing to 45 s.", "Its runs, timed or not, include those on the perfect crystal, and any on an element, but not those behind its hull of competing phases."]}}